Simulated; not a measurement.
{"formula": "K2PtBr6", "space_group": "Fm-3m", "property": "band gap under pressure", "method": {"name": "r²SCAN+rVV10, from cells of slightly less and more volume with the shape and atoms relaxed, at 0 K", "program": "dft", "known_error": "In our tests of r²SCAN on nine mostly stiff crystals without moments, the gap's dE/d ln V was on average 1.0 eV from the measured one and its dE/dP 7 meV per GPa, though a soft crystal's error per GPa can be many times that."}, "notes": ["The slopes leave out spin–orbit coupling, which can change them.", "The remaining notes are on the crystal's structure and ground state.", "In our tests on compounds of Rh, Ir, Pd, Pt or Au with oxygen or a halogen, the gap in r²SCAN+rVV10 was typically 30 to 50% narrower than HSE06's, which may itself be too wide."], "values": {"gap_slope_with_pressure_meV_per_GPa": -116, "gap_slope_with_log_volume_eV": 2.32, "least_direct_gap_slope_with_log_volume_eV": 2.24, "hydrostatic_bulk_modulus_GPa": 19.9}, "measured": ["The measured bulk modulus is 15.2 GPa, by Brillouin scattering and ultrasound (quoted by Naceur et al., Scientific Reports, 2022).", "Crystals usually soften as they warm, so a modulus that is measured at room temperature tends to lie below the true one at 0 K.", "Measured: bulk modulus 15.2 GPa (Brillouin scattering / ultrasonics).", "Measured: bulk modulus 15.2 GPa."], "structure": {"cell": {"a": 10.227}, "sites": [["K", "8c", 0.25, 0.25, 0.25], ["Pt", "4a", 0, 0, 0], ["Br", "24e", 0.2422, 0, 0]], "relaxed_in": "r²SCAN+rVV10", "starting_structure": "a measured one from the Crystallography Open Database"}, "ground_state": {"method": "r²SCAN+rVV10", "program": "dft", "energy_above_hull_meV_per_atom": 0, "band_gap_eV": 1.22, "band_gap_with_spin_orbit_eV": 1.17, "magnetic_order": "none"}, "notes_on_the_results": {"notes": ["With 2% less and more volume (steps of 0.02 in ln V), and the shape and atoms relaxed, the pressure changes by +0.43 and −0.37 GPa, which is a bulk modulus of 19.9 GPa.", "The r²SCAN+rVV10 gap changes by −47 meV when squeezed and by +46 meV when stretched, so dE/d ln V is 2.32 eV and dE/dP is −116.4 meV per GPa.", "The least direct gap changes by −45 meV when squeezed and by +45 meV when stretched, so its dE/d ln V is 2.24 eV and its dE/dP is −112.5 meV per GPa."]}, "run_times": {"this_property": ["r²SCAN+rVV10 relaxation in a fixed cell, 3 runs (9 atoms, 5×5×5 k-mesh): from 14 s to 16 s (both of those: 3 steps) on 4 vCPUs (AMD EPYC), summing to 45 s.", "r²SCAN+rVV10 single point with band energies, 3 runs (9 atoms, 4×4×4 k-mesh, bands at 9 k-points): 7 to 10 s each on 4 vCPUs (AMD EPYC), summing to 25 s.", "Together these used 4.7 vCPU-minutes."]}}